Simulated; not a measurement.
{"formula": "BiRh3O6", "space_group": "Cmmm", "property": "band gap", "method": {"name": "HSE06, without phonons or spin–orbit coupling, but for the values that name the coupling", "program": "dft", "known_error": "In our tests HSE06 closed several narrow gaps, of up to 0.3 eV, and an optical one of 0.75 eV. A zero can also be false where the real crystal has a lower symmetry."}, "notes": ["The calculation keeps the crystal's symmetry, so it could miss a gap that needs orbitals or charges to order, or atoms to pair."], "values": {"band_gap_eV": 0.0, "band_gap_with_spin_orbit_eV": 0.0}, "structure": {"cell": {"a": 7.198, "b": 10.195, "c": 3.208}, "sites": [["Bi", "2a", 0, 0, 0], ["Rh", "2b", 0.5, 0, 0], ["Rh", "4f", 0.25, 0.25, 0.5], ["O", "4j", 0, 0.1657, 0.5], ["O", "8p", 0.2025, 0.3699, 0]], "relaxed_in": "r²SCAN", "starting_structure": "a guess, made by putting other elements into another crystal's structure, and relaxing or resizing it with learned potentials"}, "ground_state": {"method": "r²SCAN", "program": "dft", "energy_above_hull_meV_per_atom": 3, "band_gap_eV": 0.0, "band_gap_with_spin_orbit_eV": 0.0, "magnetic_order": "none"}, "notes_on_the_results": {"notes": ["When HSE06 is made self-consistent with spin–orbit coupling, there is still no gap."]}, "run_times": {"this_property": ["HSE06 single point with band energies (10 atoms, 150 k-points, bands at 10 k-points): 2.0 min on 16 vCPUs (AMD EPYC).", "HSE06 single point (10 atoms, 150 k-points): 57 s on 16 vCPUs (AMD EPYC).", "r²SCAN+SOC single point with band energies (10 atoms, 240 k-points, with a search for the band edges over many further k-points): 30 s on 16 vCPUs (AMD EPYC).", "HSE06+SOC single point with band energies (10 atoms, 150 k-points, bands at 3 k-points): 6.5 min on 16 vCPUs (AMD EPYC).", "Together these used 2.7 vCPU-hours."]}}